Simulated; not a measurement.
{"subject": "Diffusion of one Ru adatom on Rh(111) with a quarter monolayer of O", "series": ["Adatoms on Rh(111) with a quarter monolayer of O, in which the adatom changes", "Ru adatoms on Rh(111), with a quarter monolayer of an adsorbate, in which the adsorbate changes"], "substrate": "The cell has Rh₆₄O₄ and one adatom, in 10.69 × 10.69 Å at 60°, and is 23.3 Å high. It was cut from the fcc crystal (a = 3.780 Å in PBEsol), with close-packed rows along x, and its lowest 32 atoms are held. The added element's arrangement is a chosen model, p(2×2) and begun in the fcc hollows, and wasn't compared with others, such as mixed, clustered or misfitted ones. The clean slab was relaxed in each semilocal method, also from one random shake, which found nothing lower by over 0.02 eV. No other reconstruction was tried, whatever the real face does.", "method": {"PBEsol": "Plane-wave PAW in the DFT code, with a cutoff of 510 eV (the middle of a smooth one), 3 × 3 k-points centred on Γ, Gaussian smearing of 0.15 eV extrapolated to zero, and a dipole correction. Spin is collinear, with a free moment. Each site and saddle is converged to 0.03 eV/Å on DFT's own forces, and each saddle's DFT curvature along its path is negative or nearly zero, unless a doubt says otherwise. Forces had an SCF tolerance of 1e-6 eV an atom, which is looser than the default. Each energy had the default, and the program's search for lower electronic states. In a magnetic slab that search keeps the order of the slab's moments.", "r²SCAN+rVV10": "Converged in the same way at its own lattice constant (+0.2%), with a cutoff of 570 eV. PBEsol's points didn't give its barriers, so it had a search of its own, from those paths.", "RPBE": "Converged in the same way at its own lattice constant (+1.9%), with a cutoff of 510 eV. PBEsol's points didn't give its barriers, so it had a search of its own, from those paths.", "search": "The learned potential PET-MAD-S v1.6.0, corrected to this case's 124 PBEsol points, proposed the structures. From 9 unlike places it found 36 sites and traced 133 paths between sites. Exchange with the surface's atoms isn't covered. Every energy here is DFT's, but which sites a saddle joins, and the stability of each point in other directions, rest on that corrected potential.", "left_out": "The energies have no zero-point or thermal part, and no spin–orbit coupling. The cell is neutral, and the surface has no defects but those named."}, "known_errors": ["No measurement on a strained, capped, alloyed or partly covered metal was compared. Against 87 measured barriers on flat faces, mostly of metals, r²SCAN+rVV10's median error is 26% (0.08 eV), more often too high than too low, which misses our mark of 20%. Between cases that share an adatom or a substrate and differ by over 0.1 eV, it has the right order in 169 of 186 pairs, with a mean error of 47% of the mean difference. The measurements have errors too, and those of different laboratories sometimes differ severalfold. On the 67 that all three have, the median errors are 25% in r²SCAN+rVV10, 26% in PBEsol and 19% in RPBE.", "Against 26 measured adsorption energies of metal atoms, nearly all on metals, r²SCAN+rVV10's median error is 26% (0.53 eV; always guessing the measured median gives 15%), and it binds too strongly in 21. That misses our mark of 10%.", "A harder search from other starts, begun on another potential, was made for 24 random cases of this sort. It changed none of 31 barriers by over 0.03 eV, and 2 more had a value in only one of the searches. Rearranged structures are only met by chance, and it met one over 0.1 eV below the usual search's lowest in 1 of those cases. In one its lowest site was 1.6 eV (20%) higher.", "In 15 random cases on flat metals, two more layers with a finer k-mesh and more vacuum changed barriers by a mean of 0.01 eV (2% of their mean size) and at most 0.03 eV, and adsorption energies by a mean of 0.04 eV (1% or less of their mean size) and at most 0.14 eV. In 1 case the larger cell gave no barrier. In one more the two cells' lowest sites were unlike structures, 2.8 eV apart.", "In 11 random cases on flat metals, a wider cell changed barriers by a mean of 0.01 eV (3% of their mean size) and at most 0.07 eV, and adsorption energies by a mean of 0.04 eV (1% of their mean size) and at most 0.11 eV. In one more the two cells' lowest sites were unlike structures, 1.1 eV apart."], "meanings": "An adsorption energy is from the clean slab and the free atom, and is negative where the atom binds. A barrier for hopping is the highest saddle on the lowest route that was found from the adatom's lowest site to a copy of it, less that site's energy. A structure counts as rearranged, and not as a site, if an atom of the slab has left its place, or if the adatom lies over 2 Å below where it would touch the slab from above (by covalent radii). The capping O isn't counted in that height, so a site may lie between the caps or under them. At a site the O may have moved to the next hollow, but not off the slab.", "doubts": ["Some of these results are doubtful; see the notes after them."], "energies_eV": {"barrier for hopping, in the easiest direction": {"PBEsol": 1.002, "r²SCAN+rVV10": 0.945, "RPBE": 1.147}, "adsorption energy": {"PBEsol": -5.989, "r²SCAN+rVV10": -4.984, "RPBE": -4.961}, "adsorption energy in the rearranged structure": {"PBEsol": -6.368}}, "agreement_between_methods": ["The barrier for hopping spans 0.202 eV among these 3 methods, or 20% of their mean size.", "The adsorption energy spans 1.028 eV among these 3 methods, or 19% of their mean size.", "They agree on the sign of each energy that more than one of them gives."], "routes_in_PBEsol": {"barrier for hopping, in the easiest direction": "Routes of this height span the whole plane. On the corrected potential one of them has 11 moves, of 0.2, 1.3, 0.2, 0.3, 0.9, 0.6, 1.0, 0.3, 0.2, 1.3 and 0.2 Å, and advances by (2.7, 4.6) Å. A move of under 0.3 Å is the surface's own rearrangement, such as a dimer's flip."}, "sites_and_saddles_in_PBEsol": {"lowest site": {"nearest_neighbours_A": "3 O at 1.78, 3 Rh at 2.57", "height_over_the_clean_slab's_outermost_atom_A": 0.81, "most_displaced_atom_of_the_slab": "O, by 1.57 Å, with its neighbours 1 Ru at 1.78, 1 Rh at 2.02 Å", "adatom's_Bader_charge_e": 1.37, "adatom's_Hirshfeld_moment_muB": 0.0, "change_in_the_work_function_eV": -0.26, "atoms_around_the_adatom_A": "Ru 0.00 0.00 0.00; O -1.54 0.89 0.06; O 0.00 -1.78 0.06; O 1.54 0.89 0.06; Rh 1.44 0.83 -1.95; Rh -1.45 0.83 -1.95; Rh 0.00 -1.67 -1.95; Rh 0.00 3.07 -2.10; Rh 2.66 -1.54 -2.10; Rh -2.66 -1.54 -2.10; Rh 0.00 0.00 -4.15"}, "saddle of the hop": {"energy_over_the_lowest_site_eV": 1.002, "nearest_neighbours_A": "1 O at 1.77, 1 O at 1.80, 1 Rh at 2.46, 1 O at 2.53, 1 Rh at 2.56", "height_over_the_clean_slab's_outermost_atom_A": 0.8, "most_displaced_atom_of_the_slab": "O, by 2.19 Å, with its neighbours 1 Ru at 1.80, 1 Rh at 1.97 Å", "adatom's_Bader_charge_e": 1.08, "adatom's_Hirshfeld_moment_muB": 0.0, "change_in_the_work_function_eV": -0.47, "adatom's_rough_share_of_the_motion_along_the_path": 0.3, "atoms_around_the_adatom_A": "Ru 0.00 0.00 0.00; O 1.73 0.35 0.07; O -0.24 -1.78 -0.07; Rh -1.17 0.09 -2.16; O -2.30 0.80 -0.68; Rh 1.70 0.12 -1.92; Rh 0.22 -2.29 -1.92; Rh 0.26 2.36 -2.05; Rh -2.41 -2.26 -2.09; Rh -2.42 2.40 -1.98"}, "rearranged structure": {"energy_over_the_lowest_site_eV": -0.379, "nearest_neighbours_A": "1 O at 1.67, 1 O at 1.78, 2 Rh at 2.42", "height_over_the_clean_slab's_outermost_atom_A": 0.73, "most_displaced_atom_of_the_slab": "O, by 3.14 Å, with its neighbours 1 Ru at 1.67 Å", "adatom's_Bader_charge_e": 1.14, "adatom's_Hirshfeld_moment_muB": 0.0, "change_in_the_work_function_eV": 0.07, "atoms_around_the_adatom_A": "Ru 0.00 0.00 0.00; O 1.04 -0.59 1.17; O -1.55 0.88 0.07; Rh -0.47 -1.35 -1.95; Rh 0.92 1.09 -1.96; Rh -1.87 1.04 -1.90; Rh 2.19 -1.29 -1.98; Rh -3.20 -1.29 -1.94; Rh -0.49 3.37 -2.01; Rh 3.52 1.02 -1.91; Rh -0.51 0.26 -4.13"}}, "in_the_other_searches": {"r²SCAN+rVV10": {"lowest site": {"nearest_neighbours_A": "3 O at 1.78, 3 Rh at 2.58", "size_of_the_adatom's_moment_muB": 0.12}, "saddle of the easiest hop": {"nearest_neighbours_A": "1 O at 1.78, 1 O at 1.81, 1 O at 2.40, 1 Rh at 2.45, 1 Rh at 2.64", "size_of_the_adatom's_moment_muB": 0.99}}, "RPBE": {"lowest site": {"nearest_neighbours_A": "3 O at 1.80, 3 Rh at 2.63", "size_of_the_adatom's_moment_muB": 0.0}, "saddle of the easiest hop": {"nearest_neighbours_A": "1 O at 1.86, 1 Rh at 2.40, 1 Rh at 2.55, 1 Rh at 2.59", "size_of_the_adatom's_moment_muB": 1.35}}}, "clean_surface": {"work_function_eV": {"PBEsol": 5.74, "r²SCAN+rVV10": 5.75, "RPBE": 5.51}, "top_layer's_d_band_centre_from_the_Fermi_level_eV": {"PBEsol": {"Rh": -1.96}}, "largest_Hirshfeld_moment_of_an_atom_muB": {"PBEsol": 0.0, "r²SCAN+rVV10": 0.57, "RPBE": 0.0}}, "free_atom": {"moment_muB": {"PBEsol": 4.0, "r²SCAN+rVV10": 4.0, "RPBE": 4.0}}, "notes_on_the_results": {"doubts": ["PBEsol converged on a lower minimum than the one given, which the search's last paths don't include, so it may have missed a lower site.", "r²SCAN+rVV10 converged on a lower saddle than the one given, which the search's last paths don't include, so it may have missed a lower route.", "r²SCAN+rVV10 converged on a lower minimum than the one given, which the search's last paths don't include, so it may have missed a lower site.", "RPBE converged on a lower minimum than the one given, which the search's last paths don't include, so it may have missed a lower site.", "The search met a structure in which the atom has gone beneath the surface, or displaced or reacted with its atoms, and which is 0.38 eV lower in PBEsol, 0.31 eV lower in r²SCAN+rVV10 and 0.31 eV lower in RPBE. So any barriers are those of a metastable adatom, and the barrier to that structure, which wasn't calculated, may be lower.", "In PBEsol, r²SCAN+rVV10 and RPBE a path between sites that is lower than the hop leads down into a rearranged structure, on the corrected potential. It wasn't counted as a hop, so the atom may well sink or react before it hops, and no rates are given.", "The clean slab is magnetic in r²SCAN+rVV10 (up to 0.57 μB on an atom), but not in PBEsol and RPBE. That magnetism may be an error of the functional, which its values then carry."]}, "run_times": ["r²SCAN+rVV10 relaxation of a bulk metal in the DFT code (1 atoms): 9 s on 8 vCPUs (AMD EPYC).", "r²SCAN+rVV10 relaxation of a clean slab (68 atoms): 1,748 s on 16 vCPUs (AMD EPYC).", "PBEsol relaxation of a bulk metal in the DFT code (1 atoms): 8 s on 8 vCPUs (AMD EPYC).", "PBEsol relaxation of a clean slab, 2 runs (68 atoms): 81 to 384 s each on 16 vCPUs (AMD EPYC, Intel Xeon).", "search for sites and paths on the learned potential PET-MAD-S v1.6.0 (69 atoms): 3,492 s on 8 vCPUs (AMD EPYC).", "PBEsol single points that steer the search in the DFT code, 35 runs (69 atoms): 155 to 1,014 s each on 16 vCPUs (AMD EPYC, AMD EPYC 9755, AMD EPYC 9R45, Intel Xeon, Intel Xeon 6975P-C).", "search for sites and paths on the learned potential PET-MAD-S v1.6.0, corrected to the DFT points so far, 19 runs (69 atoms): 2,816 to 14,161 s each on 16 vCPUs (AMD EPYC, Intel Xeon).", "PBEsol points that settle a minimum, and its search for lower states, in the DFT code, 7 runs (69 atoms): 451 to 828 s each on 16 vCPUs (AMD EPYC, Intel Xeon).", "PBEsol points that settle a saddle, and its search for lower states, in the DFT code, 8 runs (69 atoms): 576 to 1,035 s each on 16 vCPUs (AMD EPYC, Intel Xeon).", "PBEsol points that settle a saddle, and its search for lower states, in the DFT code (69 atoms): 48 s on one H100.", "PBEsol single point of a clean slab, with the search for lower states, in the DFT code (68 atoms): 627 s on 16 vCPUs (Intel Xeon).", "PBEsol states of a free atom in the DFT code (1 atoms): 14 s on 8 vCPUs (AMD EPYC).", "r²SCAN+rVV10 single point of a clean slab, with the search for lower states, in the DFT code (68 atoms): 1,081 s on 16 vCPUs (AMD EPYC).", "r²SCAN+rVV10 states of a free atom in the DFT code (1 atoms): 60 s on 8 vCPUs (AMD EPYC).", "r²SCAN+rVV10 points that settle a minimum, and its search for lower states, in the DFT code, 7 runs (69 atoms): 61 to 102 s each on one H100.", "r²SCAN+rVV10 points that settle a saddle, and its search for lower states, in the DFT code, 12 runs (69 atoms): 58 to 250 s each on one H100.", "r²SCAN+rVV10 single points that steer the search in the DFT code, 28 runs (69 atoms): 25 to 67 s each on one H100.", "RPBE relaxation of a bulk metal in the DFT code (1 atoms): 8 s on 8 vCPUs (AMD EPYC).", "RPBE relaxation of a clean slab, 2 runs (68 atoms): 57 to 331 s each on 16 vCPUs (AMD EPYC).", "RPBE single point of a clean slab, with the search for lower states, in the DFT code (68 atoms): 324 s on 16 vCPUs (AMD EPYC).", "RPBE states of a free atom in the DFT code (1 atoms): 18 s on 8 vCPUs (AMD EPYC).", "RPBE points that settle a minimum, and its search for lower states, in the DFT code, 5 runs (69 atoms): 48 to 66 s each on one H100.", "RPBE points that settle a saddle, and its search for lower states, in the DFT code, 11 runs (69 atoms): 37 to 79 s each on one H100.", "search for sites and paths on the learned potential PET-OMat-S v1.0.0, corrected to the DFT points so far, 7 runs (69 atoms): 2,298 to 7,911 s each on 16 vCPUs (AMD EPYC, Intel Xeon).", "RPBE single points that steer the search in the DFT code, 17 runs (69 atoms): 16 to 25 s each on one H100."]}